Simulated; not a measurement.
{"material": "amorphous Be₀.₆Si₀.₄O₁.₄ on GaN", "family": "amorphous insulators on GaN and silicon carbide", "design": {"channel": "GaN", "host": "Be", "guest": "Si", "share": 0.4, "nitrogen": 0}, "what": "band alignment of amorphous Be₀.₆Si₀.₄O₁.₄ on GaN(0001)", "method": "The line-up is the mean of 10 stacks in r²SCAN, and the insulator's edges are the median of 6 vibrating cells in dielectric-dependent PBE0. All were quenched with the learned potential PET-MAD. The channel's edges are HSE06's, with spin–orbit coupling. The code is our DFT code, but for the channel's lattice and spin–orbit shift and the permittivity, which are VASP's. The interfaces are abrupt, with no interlayer. A stack has a gap if r²SCAN gives it over 0.3 eV at its one k-point. The others are averaged in, and the barriers are unsound if they are the majority. The optical permittivity is from r²SCAN in VASP.", "check_against_measurements": {"summary": "Barriers for holes were compared with 18 photoemission values from three groups, mostly of simple oxides on GaN. A change of insulator within one group's values was 0.63 eV off, against 1.03 eV for predicting no change, but among the metal oxides alone it was hardly better than predicting no change. Barriers for electrons failed the same check (1.6 eV off, no better than no change), and oxynitrides, the interface's own dipole and the other properties are unchecked.", "properties": {"barrier for holes": {"bar": "missed, with an error in a change of 0.63 eV, where 0.5 was allowed and predicting no change gives 1.03", "least_change_taken_as_resolved": "0.65 eV"}}, "failed": {"barrier for electrons": "an error in a change of 1.63 eV, against a bar of 0.50 and 1.60 for predicting no change"}}, "known_limit": "Against 12 measured cases on GaN and SiC, ten of this method's conduction edges were within about 0.8 eV, as often high as low. MgO's was about 3 eV too low, and that of an oxide of Al and Ti 1.5 eV too high. So a change in the barrier for electrons between insulators was no better than predicting none.", "caveats": ["By our own rule, a cell is partly crystallised if its cations' strongest Bragg peak is over half a perfect crystal's. Glassy ones have 0.15 to 0.4 of it, and some lie between.", "The hybrid's gaps of these glasses can miss those of real films by about 2 eV either way. Silica's is 9.9 eV against a measured 8.9 (Afanas'ev and Stesmans, 2000), and MgO's barriers on GaN are 2.3 eV for holes and 0.1 for electrons, against a measured 1.2 and 2.8 (Supardan and colleagues, 2019)."], "percent_of_stacks_with_a_gap": 100.0, "channel_gap_ev": 3.154, "values": {"electron_barrier_ev": 3.76, "hole_barrier_ev": 1.77, "insulator_gap_ev": 8.683, "density_g_cm3": 2.275, "optical_permittivity": 2.336}, "standard_errors_of_sampling": {"electron_barrier_ev": 0.181, "hole_barrier_ev": 0.174, "insulator_gap_ev": 0.102, "density_g_cm3": 0.02, "optical_permittivity": 0.011}, "partly_crystallised_but_counted_with_the_rest": {"stacks": "0 of 10", "cells_of_the_glass": "0 of 6"}, "definitions": "The barrier for holes is the channel's valence edge less the insulator's, and that for electrons is the insulator's conduction edge less the channel's. By our own rule, the glass's valence edge passes over one filled level for every 20 anions, which in oxides usually puts it 0.2 to 0.7 eV under the highest, and with nitrogen can put it further. Its conduction edge passes over up to as many empty levels that are spread over fewer than ten atoms.", "run_times": ["r²SCAN and HSE06 on the channel's crystal in our DFT code (4 atoms): 11 s on 16 vCPUs (Intel Xeon).", "melt, quench and vibrations of the glass with PET-MAD, 6 runs (132 atoms): 2,958 to 4,995 s each on 4 vCPUs (AMD EPYC).", "r²SCAN relaxation of the glass in our DFT code, 6 runs (132 atoms): 100 to 735 s each on 16 vCPUs (AMD EPYC, Intel Xeon).", "levels of the glass in our DFT code, once with HSE06 and twice with dielectric-dependent PBE0, 6 runs (132 atoms): 166 to 368 s each on 16 vCPUs (AMD EPYC, Intel Xeon).", "melt and quench of the insulator on the channel with PET-MAD, 10 runs (314 atoms): 649 to 1,782 s each on 16 vCPUs (AMD EPYC, Intel Xeon).", "r²SCAN relaxation of the stack in our DFT code, 10 runs (404 atoms): 347 to 1,100 s each on 16 vCPUs (AMD EPYC, Intel Xeon)."]}